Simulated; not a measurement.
{"formula": "DyIBr2", "space_group": "C2/m", "property": "effective masses", "method": {"name": "r²SCAN+rVV10 without spin–orbit coupling or phonons, as the bare bands' conductivity masses, averaged over each edge's carriers at 300 K", "program": "Our DFT code and BoltzTraP2 26.3.1", "known_error": "We have no test with 4f electrons in the core, and in our tests against HSE06 with spin–orbit coupling, r²SCAN's mean masses were 8% off for the electrons of 12 semiconductors and 13% off for the holes of nine, which were mostly too light."}, "notes": ["The layers lie in the ab plane.", "A carrier's mass is the harmonic mean over directions.", "The distance to the next band is the least at one k-point, among the states within 0.1 eV of the edge.", "Spin–orbit coupling on its heavy atoms can change the masses markedly.", "Real 4f levels, which are left out, can lie within the gap, and then take the place of a band edge.", "Coordinates of k are in the reciprocal axes of the conventional cell.", "The remaining notes are on the crystal's structure and ground state.", "Dy is calculated as trivalent, with its 4f electrons held in the core, so their moment and levels are left out. Its PAW file is pslibrary's, regenerated with an added f projector that was set by agreement with VASP.", "The gap in r²SCAN+rVV10 is usually too narrow, but the 4f levels that are left out, above all Pr's and Tb's, can really lie inside a wide gap, and make the real one narrower still.", "With spin–orbit coupling a gap in r²SCAN+rVV10 is usually too narrow, so it needn't be nearer the real one than the gap without.", "The ground state's values with spin–orbit coupling are our DFT code's without it, plus the changes that VASP finds in r²SCAN, since our DFT code can't add it with our PAW files that hold 4f electrons in the core."], "caution": "The crystal's structure or ground state is in some doubt; see the notes after the results.", "values": {"electron_mass_mₑ": 0.84, "electron_masses_by_direction_mₑ": {"at 2° from [101]": 0.63, "along b": 0.65, "at 4° from [10−1]": 2.2}, "electron_mass_within_layers_mₑ": 0.81, "electron_density_of_states_mass_mₑ": 0.92, "effective_density_of_conduction_states_at_300_K_per_cm3": 2.2e+19, "conduction_bottom_at": "zone-boundary point k = (0, 1, 0)", "distance_to_the_next_conduction_band_eV": 0.37, "hole_mass_mₑ": 1.2, "hole_masses_by_direction_mₑ": {"at 3° from [101]": 0.61, "along b": 1.9, "at 2° from [10−1]": 3.7}, "hole_mass_within_layers_mₑ": 1.6, "hole_density_of_states_mass_mₑ": 1.5, "effective_density_of_valence_states_at_300_K_per_cm3": 4.5e+19, "valence_top_at": "Γ", "distance_to_the_next_valence_band_eV": 0.08}, "structure": {"cell": {"a": 7.051, "b": 12.823, "c": 6.865, "beta": 106.65}, "sites": [["Dy", "4g", 0, 0.1687, 0], ["I", "4i", 0.2358, 0, 0.2688], ["Br", "8j", 0.2566, 0.1807, 0.7582]], "relaxed_in": "r²SCAN+rVV10", "starting_structure": "a calculated one, made by putting other elements into a structure from the Materials Project or the Crystallography Open Database and relaxing it with the learned potential PET-OMat"}, "ground_state": {"method": "r²SCAN+rVV10", "program": "our DFT code", "energy_above_hull_meV_per_atom": 4, "magnetic_order_without_4f_moments": "none"}, "notes_on_the_results": {"notes": ["The remaining notes are on the crystal's structure and ground state.", "The ground state's band edges weren't searched for again with spin–orbit coupling, so its gap with that may be too wide."]}, "run_times": {"this_property": ["Our DFT code, r²SCAN+rVV10 single point with band energies, 5 runs (8 atoms, 36 k-points): from 10 s (bands at 64 k-points) to 21 s (bands at 320 k-points) on 16 vCPUs (Intel Xeon), summing to 81 s.", "Our DFT code, r²SCAN+rVV10 single point with band energies (8 atoms, 36 k-points, bands at 26 k-points): 13 s on 4 vCPUs (Intel Xeon).", "BoltzTraP2, band interpolation and Boltzmann transport (8 atoms, 6 bands, 615 irreducible k-points): 24 s on 4 vCPUs (Intel Xeon).", "Together these used 24 vCPU-minutes."]}}